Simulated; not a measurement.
{"formula": "YAg2ScSe4", "space_group": "P2/m", "property": "orbital make-up of the electronic states", "method": {"name": "r²SCAN, with Löwdin's projections of the states", "program": "our DFT code", "known_error": "In our tests on 61 crystals, our DFT code and VASP agreed within 0.05 eV on a centre and 1 point on a share nine times in ten, but another choice of orbitals often changes a share by 10 to 60% of itself, and typically moves a centre by 0.1 eV, or by 0.3 for an early metal's d and 0.7 for a metal's p."}, "notes": ["Our DFT code projects the states on free atoms' orbitals, made orthogonal by Löwdin's method, and our own script averages over energy, so counts and shares are approximate.", "A shell's centre is the mean energy of the middle 80% of its filled states, over all its element's atoms, and its marks are the means around their 10% and 90% points. Its count includes its share of the bonds, so a formally empty shell has one too.", "The shares of the highest filled and the lowest empty state are means over any states that are degenerate with them. Those within 0.3 eV can differ, since a flatter band nearby can outweigh that state.", "The rest of the states lies in shells that aren't named, such as most elements' outer s, or in no orbital, as between the atoms. Most metals' empty p shells aren't projected on, so their neighbours' counts and shares take in part of that weight.", "The d shells of Y and Sc are wide enough to take in part of the neighbours' states, so their weight in the filled states can be too high.", "These states are calculated without spin–orbit coupling, which would split Se 4p.", "The remaining notes are on the crystal's structure and ground state.", "r²SCAN puts Cu's and Ag's filled d levels too high, so such a compound's gap is typically 0.6 to 1.1 eV too narrow, and can close."], "values": {"filled_shells": {"Ag 4d": {"electrons_per_atom": 9.9, "centre_eV": -3.24, "lower_mark_eV": -4.1, "upper_mark_eV": -1.6}, "Y 4d": {"electrons_per_atom": 1.8, "centre_eV": null, "lower_mark_eV": null, "upper_mark_eV": -1.0}, "Sc 3d": {"electrons_per_atom": 1.6, "centre_eV": null, "lower_mark_eV": null, "upper_mark_eV": -1.0}, "Se 4p": {"electrons_per_atom": 4.8, "centre_eV": -2.67, "lower_mark_eV": -4.4, "upper_mark_eV": -0.8}}, "shares_within_0.3_eV_of_the_valence_band_top_percent": {"Se 4p": 75, "Ag 4d": 19, "Sc 3d": 2, "Y 4d": 2, "the rest": 3}, "shares_within_0.3_eV_of_the_conduction_band_bottom_percent": {"Sc 3d": 70, "Y 4d": 14, "Se 4p": 7, "Ag 4d": 1, "the rest": 8}, "shares_of_the_highest_filled_state_percent": {"Se 4p": 80, "Ag 4d": 19, "the rest": 1}, "shares_of_the_lowest_empty_state_percent": {"Sc 3d": 71, "Y 4d": 14, "Se 4p": 4, "Ag 4d": 2, "the rest": 9}}, "structure": {"cell": {"a": 6.958, "b": 4.046, "c": 7.006, "beta": 110.24}, "sites": [["Ag", "1a", 0, 0, 0], ["Ag", "1f", 0, 0.5, 0.5], ["Y", "1e", 0.5, 0.5, 0], ["Sc", "1g", 0.5, 0, 0.5], ["Se", "2m", 0.2606, 0, 0.7401], ["Se", "2n", 0.2645, 0.5, 0.2625]], "relaxed_in": "r²SCAN", "starting_structure": "a calculated one from the Alexandria database"}, "ground_state": {"method": "r²SCAN", "program": "our DFT code", "energy_above_hull_meV_per_atom": 49, "magnetic_order": "none"}, "notes_on_the_results": {"notes": ["Part of Y 4d lies far down, among the s bands, which pull its lower mark down to −11.7 eV, and can pull its centre too, which comes out at −3.68 eV, so neither is given as a value.", "Part of Sc 3d lies far down, among the s bands, which pull its lower mark down to −8.3 eV, and can pull its centre too, which comes out at −2.69 eV, so neither is given as a value.", "Energies are from the valence-band top, and states are counted down to −12 eV, or −17 for Y 4d, Sc 3d and Se 4p. A shell may have gaps between its marks, so its centre is a mean and needn't be a level. Weight in a distant band can pull a mark far out, and the centre too."]}, "run_times": {"this_property": ["Our DFT code, r²SCAN single point with density of states (8 atoms, 96 k-points, 1,134-point k-mesh for the density of states): 22 s on 16 vCPUs (AMD EPYC)."]}}